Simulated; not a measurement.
{"formula": "Sr3WO6", "space_group": "R-3", "property": "point defect", "of": {"defect": "interstitial O"}, "method": {"name": "HSE06 supercell at one k-point, with the atoms held where r²SCAN left them after a search in PBEsol, and corrected for its size", "program": "VASP 6.6.1, with our DFT code for the band gap and the permittivities, and pydefect 0.10.1 for the correction"}, "notes": ["Charges from +2 to −2 were calculated, in a supercell of 60 atoms whose images lie 9.8 Å apart. There, at one mean-value k-point, away from Γ, VASP relaxed 16 defect structures with PBEsol, and then, with r²SCAN, the best at each charge that the defect held. A relaxation stops, often at its first step in the second functional, once it is predicted to gain under 4 meV more in the first or 8 meV in the second, and that gain is counted. One that runs out of steps may have up to 50 meV left. The size correction (after Kumagai and Oba) uses a static permittivity of 11.9 to 13.5 by axis.", "Each charge's spin was chosen at a k-point that splits degenerate levels, and in PBEsol unless another came close there, so a higher one may be the true one. Only its likeliest places were calculated, so a lower one may have been missed. Only the nearest neighbours are listed, so longer bonds may be left out.", "The remaining notes are on the crystal's structure and ground state.", "In a wide-gap oxide of Ti, V, Nb, Ta, Mo or W, the gap in r²SCAN is typically 0 to 15% below the measured edge of absorption, by our tests."], "caution": "Some of these results are doubtful; see the notes after them.", "values": {"host_band_gap_eV": 4.73, "stable_charges": [2, 1, 0, -2], "transition_levels": [{"charges": "+2/+1", "above_valence_band_eV": 0.69, "below_conduction_band_eV": 4.05}, {"charges": "+1/0", "above_valence_band_eV": 1.41, "below_conduction_band_eV": 3.32}, {"charges": "0/-2", "above_valence_band_eV": 2.78, "below_conduction_band_eV": 1.95}]}, "structure": {"cell": {"a": 9.828, "c": 11.479}, "sites": [["Sr", "18f", 0.0403, 0.2696, 0.2061], ["W", "3a", 0, 0, 0], ["W", "3b", 0, 0, 0.5], ["O", "18f", 0.0256, 0.1707, 0.9013], ["O", "18f", 0.0259, 0.1764, 0.4071]], "relaxed_in": "r²SCAN", "starting_structure": "a calculated one from the Alexandria database"}, "ground_state": {"method": "r²SCAN", "program": "our DFT code", "energy_above_hull_meV_per_atom": 22, "magnetic_order": "none"}, "notes_on_the_results": {"notes": ["VASP then ran HSE06 on five of the defect's structures and on the perfect cell, with the atoms held. Those are the states that were stable in r²SCAN or might become so, and the hybrid hasn't tested any other charge. The valence-band top is the perfect cell's highest level, moved by r²SCAN's step from its k-point to the true top, and the gap of 4.7 eV is HSE06's by our DFT code. These values leave out spin–orbit coupling, which narrows the ground state's gap by 0.06 eV.", "As the Fermi level rises through the gap, the defect's charge goes from +2 to +1, then 0, then −2. (+2/+1) lies 0.69 eV above the valence-band top and 4.05 eV below the conduction-band bottom. (+1/0) lies 1.41 eV above the valence-band top and 3.32 eV below the conduction-band bottom. (0/−2) lies 2.78 eV above the valence-band top and 1.95 eV below the conduction-band bottom. It takes more than one electron at once (negative U), and there the charge −1 lies 0.23 eV higher.", "Counting from the valence-band top, the study from r²SCAN's energies, in the same gap, has (+2/+1) at 0.57 eV; (+1/0) at 1.35 eV; (0/−2) at 2.66 eV.", "At a charge of −2, it has 4 Sr at 2.29 to 2.36 Å and 3 O at 2.68 to 2.77 Å. At a charge of 0, it has 1 O at 1.48 Å. At a charge of +1, with one unpaired electron and 90% of the atoms' spin on two O, it has 1 O at 1.37 Å. At a charge of +2, it has 2 O at 1.46 to 1.52 Å.", "At a charge of +1, HSE06 leaves a force of 1.8 eV/Å, net of any in the perfect cell, on an atom, so that state might gain up to some tenths of an eV by relaxing.", "In the study in r²SCAN, the last hole at a charge of +2 is bound hardly more deeply, if at all, than one that traps itself in the perfect crystal, which gains 0.86 eV with its self-interaction avoided. So it may belong or pass to the host, and that charge may not be stable. In such a compound of W, HSE06's gap may be too wide as well as too narrow, and the levels' depths err with it.", "The remaining notes are on the crystal's structure and ground state.", "The crystal lies 22 meV per atom above another structure of this formula, one from the Materials Project in space group P1."], "on_the_method": {"known_error": "This sort of defect wasn't checked systematically, but donors' levels deeper than 0.1 eV were 0.3 eV from measured ones on average, and anion vacancies' 0.5 eV."}}, "run_times": {"this_property": ["Our DFT code, r²SCAN single point (20 atoms, 32 k-points): 9 s on 4 vCPUs (Intel Xeon).", "Our DFT code, HSE06 single point with band energies (20 atoms, 3×3×3 k-mesh, bands at 1 k-point): 35 s on 16 vCPUs (AMD EPYC).", "Our DFT code, r²SCAN single point with band energies (20 atoms, 54 k-points, bands at 4 k-points): 16 s on 4 vCPUs (Intel Xeon).", "Our DFT code, r²SCAN DFPT Γ-point phonons, permittivity and Born charges with their ground state (20 atoms, 32 k-points, further k-points of its own for the field's response): 34 s on 16 vCPUs (AMD EPYC).", "pydefect, finite-size charge corrections, 19 runs: 2 to 3 s each on 4 vCPUs, summing to 41 s.", "Its runs, timed or not, include those on the perfect crystal, and the semilocal search for the defect's structures."]}}